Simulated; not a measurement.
{"material": "P-3m1 TiTe₂(0001) on Fm-3m Pb(111)", "family": "joints between two conductors", "design": {"substrate": "Pb", "film": "TiTe2", "fit": 1}, "method": "One abrupt interface between two stoichiometric slabs in vacuum, at 0 K, with the film strained to the substrate. Each crystal was relaxed beforehand in r²SCAN+rVV10 in VASP. The learned potential PET-MAD ranked its faces and endings, and with D3 chose the arrangement, and but for a ferromagnet set the film's thinning and inner displacements and each slab's far face, which DFT holds as they are. r²SCAN+rVV10 in our DFT code (PAW, 480 eV, dipole correction) relaxed up to 6 Å on each side of the interface, and the same atoms of each slab alone, for up to three pairs of endings. The values are those of the pair with the highest work of separation less what its two cuts cost in the potential.", "check_against_measurements": {"summary": "The works were compared with published values for 30 pairs. The 6 pairs of solid elements, whose values rest on estimated surface energies, were 0.27 J/m² off (root mean square), but the 24 of a metal on a carbide, nitride or boride, mostly measured as liquid drops and then raised by 28% (the median by which the solid metals' calculated surface energies exceed their liquids' measured surface tensions), were 1.3 J/m² too high on average, and their differences hardly beat predicting none (1.15 against 1.26 J/m²). The work functions of 41 faces, nearly all of elements, were 0.31 eV off, and 0.11 eV too low on average. Works between other compounds, and the distance, are unchecked. About a fifth of the library was added after this comparison: most of its magnets, ordered alloys and semimetals, every crystal of over 24 atoms, and those with Pr, Nd or a noble gas.", "properties": {"work of separation": {"bar": "missed, with an error in a change of 1.18 J/m², against a bar of 0.45 and 1.44 for predicting no change", "least_change_taken_as_resolved": "1.45 J/m²"}, "contact potential": {"bar": "missed, with an error in a change of 0.41 eV, against a bar of 0.30 and 0.82 for predicting no change", "least_change_taken_as_resolved": "0.45 eV"}}}, "warnings": ["Nothing tests whether the two crystals would react, or whether this interface could be grown. Other faces, endings or oxygen contents can give very different values."], "substrate": {"formula": "Pb", "space_group": "Fm-3m", "lattice_lengths_A": [4.963, 4.963, 4.963], "face": "(111)", "cells_in_the_ending": 1, "outer_planes_before_relaxing": "Pb, Pb at 2.9 Å", "bare_work_function_eV": 3.66}, "film": {"formula": "TiTe2", "space_group": "P-3m1", "lattice_lengths_A": [3.782, 3.782, 6.66], "face": "(0001)", "cells_in_the_ending": 1, "outer_planes_before_relaxing": "Te, Ti at 1.7 Å", "bare_work_function_eV": 4.89}, "fit": "12 cells of TiTe₂(0001) on 13 of Pb(111), with [01-10] along [3-41], in 138.6 Å² and 137 atoms; the film is strained by −3.4% and −3.4% in the plane and +4.1% along its normal", "values": {"work_of_separation_J_per_m2": 0.6, "shortest_distance_across_A": 3.27, "contact_potential_eV": 1.23}, "standard_errors": {}, "definitions": {"work_of_separation_J_per_m2": "The energy to part the interface into two relaxed slabs, with the film still strained.", "shortest_distance_across_A": "The shortest distance between an atom of the substrate and one of the film.", "contact_potential_eV": "The film's work function less the substrate's, on the bare faces that join."}, "search": ["the learned potential PET-MAD, with D3's dispersion, relaxed 32 placings, and has a work of separation of 0.62 J/m² for this one", "TiTe₂ ends, before relaxing and in one cell of its face, in Te, Ti at 1.7 Å"], "other_endings": [], "bonding": "shortest distance across 3.27 Å (Te–Pb, the film's atom first); contacts within 1.17 times their covalent radii and 0.7 Å of both atoms' shortest: Te–Pb 1.4 per nm² at 3.27–3.32 Å", "structure": {"cell_A": [[-3.509, 12.156, 0.0], [-8.773, -9.117, 0.0], [0.0, 0.0, 38.4]], "symbols": "Pb Pb Pb Pb Pb Pb Pb Pb Pb Pb Pb Pb Pb Pb Pb Pb Pb Pb Pb Pb Pb Pb Pb Pb Pb Pb Pb Pb Pb Pb Pb Pb Pb Pb Pb Pb Pb Pb Pb Pb Pb Pb Pb Pb Pb Pb Pb Pb Pb Pb Pb Pb Pb Pb Pb Pb Pb Pb Pb Pb Pb Pb Pb Pb Pb Te Ti Te Te Ti Te Te Ti Te Te Ti Te Te Ti Te Te Ti Te Te Ti Te Te Ti Te Te Ti Te Te Ti Te Te Ti Te Te Ti Te Te Ti Te Te Ti Te Te Ti Te Te Ti Te Te Ti Te Te Ti Te Te Ti Te Te Ti Te Te Ti Te Te Ti Te Te Ti Te Te Ti Te", "substrate_atoms": 65, "positions_from_the_learned_potential_A": [[-7.01, -4.05, 6.76], [-7.02, -6.08, 9.52], [-5.26, -5.06, 12.44], [-7.03, -4.06, 15.3], [-7.02, -6.04, 18.12], [-8.76, -1.01, 6.76], [-8.77, -3.04, 9.52], [-7.02, -2.03, 12.44], [-8.79, -1.0, 15.32], [-8.82, -3.03, 18.12], [-10.52, 2.03, 6.76], [-10.53, 0.0, 9.52], [-8.77, 1.01, 12.44], [-10.55, 2.03, 15.31], [-10.55, 0.01, 18.14], [-5.25, -1.01, 6.76], [-5.26, -3.04, 9.52], [-3.51, -2.03, 12.44], [-5.3, -1.02, 15.33], [-5.3, -3.01, 18.14], [-7.01, 2.03, 6.76], [-7.02, 0.0, 9.52], [-5.26, 1.01, 12.44], [-7.03, 2.03, 15.32], [-7.03, 0.0, 18.12], [-8.76, 5.07, 6.76], [-8.77, 3.04, 9.52], [-7.02, 4.05, 12.44], [-8.77, 5.05, 15.32], [-8.77, 3.06, 18.13], [-3.5, 2.03, 6.76], [-3.51, 0.0, 9.52], [-1.75, 1.01, 12.44], [-3.54, 2.04, 15.28], [-3.49, -0.0, 18.12], [-5.25, 5.07, 6.76], [-5.26, 3.04, 9.52], [-3.51, 4.05, 12.44], [-5.27, 5.09, 15.32], [-5.26, 3.02, 18.12], [-7.01, 8.11, 6.76], [-7.02, 6.08, 9.52], [-5.26, 7.09, 12.44], [-7.04, 8.11, 15.35], [-7.04, 6.09, 18.14], [-8.76, -7.09, 6.76], [-8.77, -9.11, 9.52], [-10.53, 4.05, 12.44], [-8.79, -7.09, 15.27], [-8.76, -9.1, 18.13], [-1.74, 5.07, 6.76], [-1.75, 3.04, 9.52], [-8.77, -5.06, 12.44], [-1.76, 5.09, 15.28], [-1.76, 3.03, 18.1], [-3.5, 8.11, 6.76], [-3.51, 6.08, 9.52], [-10.53, -2.03, 12.44], [-3.53, 8.14, 15.33], [-3.54, 6.06, 18.12], [-1.74, -1.01, 6.76], [-5.26, 9.12, 9.52], [-3.51, 10.13, 12.44], [-1.8, -1.0, 15.31], [-5.27, 9.12, 18.13], [-8.53, 6.37, 31.64], [-5.6, -3.77, 29.86], [-7.06, 7.89, 28.1], [-8.51, 6.37, 24.82], [-5.58, -3.77, 23.07], [-7.06, 7.89, 21.29], [-4.14, 10.93, 31.64], [-1.22, 0.79, 29.86], [-11.45, 3.33, 28.1], [-4.13, 10.92, 24.82], [-1.22, 0.79, 23.09], [-11.45, 3.33, 21.33], [-9.4, 2.83, 31.64], [-9.99, 4.85, 29.86], [-7.94, 4.35, 28.1], [-9.39, 2.82, 24.82], [-9.98, 4.84, 23.08], [-7.94, 4.35, 21.3], [-5.9, 3.84, 31.64], [-6.48, 5.86, 29.86], [-4.43, 5.36, 28.1], [-5.9, 3.84, 24.82], [-6.47, 5.86, 23.06], [-4.42, 5.35, 21.31], [-5.02, 7.39, 31.64], [-5.6, 9.4, 29.86], [-3.56, 8.91, 28.1], [-5.01, 7.38, 24.81], [-5.6, 9.41, 23.06], [-3.54, 8.9, 21.29], [-10.28, -0.72, 31.64], [-10.87, 1.3, 29.86], [-8.82, 0.8, 28.1], [-10.27, -0.72, 24.82], [-10.85, 1.29, 23.07], [-8.82, 0.79, 21.3], [-6.77, 0.29, 31.64], [-7.36, 2.31, 29.86], [-5.31, 1.81, 28.1], [-6.77, 0.3, 24.82], [-7.36, 2.32, 23.07], [-5.31, 1.82, 21.31], [-2.39, 4.85, 31.64], [-2.97, 6.87, 29.86], [-9.7, -2.74, 28.1], [-2.38, 4.86, 24.83], [-2.97, 6.88, 23.07], [-9.69, -2.75, 21.32], [-7.65, -3.25, 31.64], [-8.24, -1.23, 29.86], [-6.19, -1.73, 28.1], [-7.63, -3.25, 24.82], [-8.22, -1.23, 23.07], [-6.18, -1.73, 21.3], [-4.14, -2.24, 31.64], [-4.73, -0.22, 29.86], [-2.68, -0.72, 28.1], [-4.13, -2.24, 24.82], [-4.73, -0.21, 23.07], [-2.67, -0.71, 21.32], [-3.26, 1.31, 31.64], [-3.85, 3.33, 29.86], [-1.8, 2.83, 28.1], [-3.26, 1.31, 24.83], [-3.85, 3.34, 23.08], [-1.8, 2.82, 21.35], [-8.53, -6.8, 31.64], [-9.11, -4.78, 29.86], [-7.06, -5.28, 28.1], [-8.51, -6.8, 24.83], [-9.1, -4.77, 23.1], [-7.06, -5.28, 21.33]], "relaxed_positions_A": [[-7.01, -4.05, 6.76], [-7.02, -6.08, 9.52], [-5.26, -5.06, 12.44], [-7.01, -4.05, 15.27], [-7.02, -5.98, 18.07], [-8.76, -1.01, 6.76], [-8.77, -3.04, 9.52], [-7.02, -2.03, 12.44], [-8.76, -0.99, 15.28], [-8.8, -2.97, 18.07], [-10.52, 2.03, 6.76], [-10.53, 0.0, 9.52], [-8.77, 1.01, 12.44], [-10.52, 2.05, 15.28], [-10.53, 0.05, 18.06], [-5.25, -1.01, 6.76], [-5.26, -3.04, 9.52], [-3.51, -2.03, 12.44], [-5.27, -1.01, 15.3], [-5.27, -2.96, 18.08], [-7.01, 2.03, 6.76], [-7.02, 0.0, 9.52], [-5.26, 1.01, 12.44], [-7.0, 2.04, 15.29], [-7.02, 0.06, 18.05], [-8.76, 5.07, 6.76], [-8.77, 3.04, 9.52], [-7.02, 4.05, 12.44], [-8.75, 5.07, 15.28], [-8.77, 3.12, 18.04], [-3.5, 2.03, 6.76], [-3.51, 0.0, 9.52], [-1.75, 1.01, 12.44], [-3.51, 2.05, 15.26], [-3.48, 0.03, 18.07], [-5.25, 5.07, 6.76], [-5.26, 3.04, 9.52], [-3.51, 4.05, 12.44], [-5.24, 5.09, 15.29], [-5.25, 3.05, 18.06], [-7.01, 8.11, 6.76], [-7.02, 6.08, 9.52], [-5.26, 7.09, 12.44], [-7.02, 8.11, 15.32], [-7.02, 6.14, 18.06], [-8.76, -7.09, 6.76], [-8.77, -9.11, 9.52], [-10.53, 4.05, 12.44], [-8.77, -7.08, 15.24], [-8.75, -9.05, 18.06], [-1.74, 5.07, 6.76], [-1.75, 3.04, 9.52], [-8.77, -5.06, 12.44], [-1.74, 5.09, 15.25], [-1.74, 3.08, 18.07], [-3.5, 8.11, 6.76], [-3.51, 6.08, 9.52], [-10.53, -2.03, 12.44], [-3.5, 8.14, 15.3], [-3.52, 6.09, 18.07], [-1.74, -1.01, 6.76], [-5.26, 9.12, 9.52], [-3.51, 10.13, 12.44], [-1.77, -1.0, 15.29], [-5.25, 9.15, 18.06], [-8.51, 6.37, 31.65], [-5.59, -3.77, 29.88], [-7.05, 7.89, 28.11], [-8.51, 6.37, 24.79], [-5.59, -3.76, 23.06], [-7.06, 7.89, 21.27], [-4.12, 10.93, 31.65], [-1.2, 0.79, 29.88], [-11.43, 3.33, 28.11], [-4.13, 10.91, 24.8], [-1.22, 0.79, 23.08], [-11.45, 3.33, 21.31], [-9.39, 2.83, 31.65], [-9.97, 4.84, 29.88], [-7.93, 4.34, 28.11], [-9.4, 2.82, 24.8], [-9.98, 4.84, 23.07], [-7.95, 4.34, 21.28], [-5.88, 3.84, 31.65], [-6.46, 5.86, 29.88], [-4.42, 5.36, 28.11], [-5.89, 3.84, 24.8], [-6.48, 5.87, 23.05], [-4.42, 5.35, 21.29], [-5.0, 7.38, 31.65], [-5.59, 9.4, 29.88], [-3.54, 8.9, 28.11], [-5.01, 7.38, 24.79], [-5.6, 9.4, 23.05], [-3.54, 8.9, 21.28], [-10.27, -0.72, 31.65], [-10.85, 1.3, 29.88], [-8.8, 0.8, 28.11], [-10.27, -0.73, 24.8], [-10.86, 1.29, 23.06], [-8.81, 0.79, 21.28], [-6.76, 0.29, 31.65], [-7.34, 2.31, 29.88], [-5.29, 1.81, 28.11], [-6.76, 0.29, 24.8], [-7.36, 2.32, 23.06], [-5.31, 1.82, 21.29], [-2.37, 4.85, 31.65], [-2.96, 6.87, 29.88], [-9.68, -2.75, 28.11], [-2.38, 4.85, 24.81], [-2.97, 6.88, 23.06], [-9.68, -2.75, 21.31], [-7.63, -3.25, 31.65], [-8.22, -1.24, 29.88], [-6.17, -1.73, 28.11], [-7.62, -3.25, 24.8], [-8.22, -1.22, 23.06], [-6.18, -1.73, 21.29], [-4.12, -2.24, 31.65], [-4.71, -0.22, 29.88], [-2.66, -0.72, 28.11], [-4.12, -2.24, 24.79], [-4.73, -0.21, 23.06], [-2.67, -0.71, 21.3], [-3.25, 1.31, 31.65], [-3.83, 3.32, 29.88], [-1.78, 2.83, 28.11], [-3.26, 1.31, 24.81], [-3.85, 3.34, 23.07], [-1.8, 2.83, 21.33], [-8.51, -6.8, 31.65], [-9.1, -4.78, 29.88], [-7.05, -5.28, 28.11], [-8.51, -6.8, 24.81], [-9.1, -4.77, 23.08], [-7.06, -5.28, 21.31]], "largest_force_eV_per_A": 0.034}, "run_times": ["structure search with the learned potential PET-MAD and D3 (137 atoms): 118 s on 16 vCPUs (Intel Xeon).", "r²SCAN+rVV10 relaxation of a slab in our DFT code, 3 runs (65 to 137 atoms): 72 to 243 s each on 16 vCPUs (AMD EPYC).", "r²SCAN+rVV10 single point of a slab in our DFT code (137 atoms): 177 s on 60 vCPUs (AMD EPYC).", "r²SCAN+rVV10 single point of a slab in our DFT code, 2 runs (65 to 72 atoms): 72 to 124 s each on 16 vCPUs (AMD EPYC)."]}